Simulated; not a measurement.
{"formula": "MgSnSb2", "space_group": "I-42d", "property": "Raman spectrum", "method": {"name": "harmonic modes at Γ, from force constants by displacements in r²SCAN+rVV10, and Born charges and Raman tensors by perturbation theory in r²SCAN, with Placzek's formula for a powder's areas at 532 nm and 300 K, off resonance", "program": "The DFT code, with our own scripts for the modes, their symmetries and their areas", "known_error": "In our tests on 40 insulators, half of 110 measured Raman lines were met within 1.4%, and nine in ten within 7%; the line of largest area was the one that is measured strongest in 8 of 10 crystals (whose spectra we took from memory), and no efficiency was set against a measured one."}, "notes": ["Strongest means of largest area. Widths aren't calculated, and a narrow line may stand taller.", "Only a few kinds of bond are examined in naming a mode's motion, so it may also stretch others.", "The values leave out spin–orbit coupling.", "The remaining notes are on the crystal's structure and ground state.", "Without spin–orbit coupling, a narrow gap in r²SCAN+rVV10 of a compound of Sb, Te, Hg or Tl can be too wide as well as too narrow.", "With spin–orbit coupling a gap in r²SCAN+rVV10 is usually too narrow, so it needn't be nearer the real one than the gap without."], "caution": "Some of these results are doubtful; see the notes after them.", "values": {"lines_allowed_by_symmetry": 13, "strongest_line_cm-1": 129, "strongest_line_percent_of_area": 24, "strongest_line_efficiency_1e-9_per_cm_per_sr": 8600, "total_efficiency_1e-9_per_cm_per_sr": 36000, "lines": [{"frequency_cm-1": 43, "symmetry": "E", "area_percent_of_strongest": null, "kinetic_energy_and_motion": "Sb 66%, Sn 24%"}, {"frequency_cm-1": 65, "symmetry": "B2", "area_percent_of_strongest": 16, "kinetic_energy_and_motion": "Sb 64%, Sn 22%"}, {"frequency_cm-1": 66, "symmetry": "E", "area_percent_of_strongest": 91, "kinetic_energy_and_motion": "Sb 68%, Sn 25%"}, {"frequency_cm-1": 70, "symmetry": "B1", "area_percent_of_strongest": 14, "kinetic_energy_and_motion": "Sb 57%, Sn 33%"}, {"frequency_cm-1": 129, "symmetry": "A1", "area_percent_of_strongest": 100, "kinetic_energy_and_motion": "Sb 100%"}, {"frequency_cm-1": 170, "symmetry": "E", "area_percent_of_strongest": 2, "kinetic_energy_and_motion": "Sn 67%, Sb 27%; stretches Sn–Sb"}, {"frequency_cm-1": 172, "symmetry": "B1", "area_percent_of_strongest": 2, "kinetic_energy_and_motion": "Sn 66%, Sb 32%; stretches Sn–Sb"}, {"frequency_cm-1": 181, "symmetry": "B2", "area_percent_of_strongest": 45, "kinetic_energy_and_motion": "Sb 53%, Sn 47%; stretches Sn–Sb"}, {"frequency_cm-1": 181, "symmetry": "E", "area_percent_of_strongest": 49, "kinetic_energy_and_motion": "Sn 53%, Sb 47%; stretches Sn–Sb"}, {"frequency_cm-1": 244, "symmetry": "E", "area_percent_of_strongest": 35, "kinetic_energy_and_motion": "Mg 87%; stretches Mg–Sb"}, {"frequency_cm-1": 256, "symmetry": "E", "area_percent_of_strongest": 46, "kinetic_energy_and_motion": "Mg 84%, Sb 16%; stretches Mg–Sb"}, {"frequency_cm-1": 258, "symmetry": "B2", "area_percent_of_strongest": 14, "kinetic_energy_and_motion": "Mg 80%, Sb 19%; stretches Mg–Sb"}, {"frequency_cm-1": 259, "symmetry": "B1", "area_percent_of_strongest": 4, "kinetic_energy_and_motion": "Mg 88%; stretches Mg–Sb"}], "optical_modes_by_where_symmetry_allows_them": {"Raman": "A1 + 3B1", "Raman and infrared": "3B2 + 6E", "neither Raman nor infrared": "2A2"}, "mean_electronic_permittivity": 11.88}, "structure": {"cell": {"a": 6.538, "c": 12.842}, "sites": [["Mg", "4a", 0, 0, 0], ["Sn", "4b", 0, 0, 0.5], ["Sb", "8d", 0.249, 0.25, 0.125]], "relaxed_in": "r²SCAN+rVV10", "starting_structure": "a calculated one, made by putting other elements into a structure from the Materials Project or the Crystallography Open Database and relaxing it with the learned potential PET-OMat"}, "ground_state": {"method": "r²SCAN+rVV10", "program": "dft", "energy_above_hull_meV_per_atom": 22, "magnetic_order": "none"}, "notes_on_the_results": {"notes": ["Its lines under 50 cm⁻¹ aren't counted among the strongest, in the shares or in the efficiencies. They lie close to the laser's own line, and their areas go nearly as the inverse square of an unsure frequency. As calculated, and in percent of the strongest line above 50 cm⁻¹, the area is 23 at 43 cm⁻¹.", "The line at 66 cm⁻¹ is 91% as strong as the strongest, so a small error could make them change places.", "In the vibration at 129 cm⁻¹, with the largest move of an atom taken as 0.1 Å, the first-order changes of length include +0.06 Å for Mg–Sb (2.81 Å long) and −0.06 Å for Sn–Sb (2.82 Å long).", "With a least direct gap of only 0.80 eV in r²SCAN+rVV10, the Raman strengths are rough, and in our test a gap of 1.2 eV gave ZnO the wrong strongest line. They grow fast as a gap narrows, so any error in the gap shows in them, and a laser of 2.33 eV that is near the real gap, or above it, gives other strengths, by resonance.", "Polar modes are given at their transverse frequencies, with only the Raman area that is scattered within about 15 cm⁻¹ of those. Their longitudinal and oblique waves scatter at other frequencies, up to 266 cm⁻¹, and are left out of the lines, the total and the shares.", "A separate calculation of its harmonic spectrum, by frozen waves, found no imaginary mode at its own wavevectors."]}, "run_times": {"this_property": ["r²SCAN+rVV10 finite-difference Γ-point phonons with their ground state (8 atoms, 75 k-points): 63 s on 4 vCPUs (AMD EPYC 9R45).", "r²SCAN DFPT permittivity and Born charges with their ground state (8 atoms, 75 k-points, further k-points of its own for the field's response): 1.8 min on 4 vCPUs (Intel Xeon 6975P-C).", "r²SCAN DFPT Raman tensors and χ⁽²⁾ with their ground state (8 atoms, 4×4×4 k-mesh, 7×7×7 k-mesh for the density and further k-points of its own for the field's response): 27 min on 16 vCPUs (AMD EPYC).", "Together these used 7.3 vCPU-hours."]}}